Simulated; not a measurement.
{"formula": "YCu4Co3O12", "space_group": "Im-3", "property": "electric field gradients and quadrupole couplings", "method": {"name": "r²SCAN+U (U = 2.3 eV on Co)", "program": "dft", "known_error": "These runs use the DFT code's usual PAW data, as the ground state did."}, "notes": ["The gradients are for atoms at rest. Vzz is the tensor's principal value of largest size. A coupling is the size of eQVzz/h, for the isotope's tabulated quadrupole moment Q (Stone, IAEA, INDC(NDS)-0833, 2021).", "The gradients are those of the magnetic state, whose order, uneven filling of the orbitals or slight distortion can give a site a gradient or an asymmetry that the structure's symmetry forbids. Where it makes a site's atoms differ, the largest is given. An NQR line leaves out the hyperfine field of that order, which would split it.", "The remaining notes are on the crystal's structure and ground state.", "r²SCAN binds monovalent Cu in oxides too weakly against divalent Cu and the metal, by about 0.1 eV for each Cu atom in our test against measurement. So it makes Cu₂O unstable against CuO and Cu, though the real one is stable.", "r²SCAN+U can choose the wrong magnetic order, or give one to a crystal that really has none."], "caution": "The crystal's structure or ground state is in some doubt; see the notes after the results.", "values": {"sites": {"Y": {"Vzz_1e21_V_per_m2": 0.0}, "Cu": {"Vzz_1e21_V_per_m2": -0.63, "asymmetry": 0.0, "Vzz_axis": "along ⟨111⟩", "isotope": "63Cu", "quadrupole_coupling_size_MHz": 3.34, "highest_NQR_line_MHz": 1.67}, "Co": {"Vzz_1e21_V_per_m2": -10.4, "asymmetry": 0.32, "isotope": "59Co", "quadrupole_coupling_size_MHz": 106, "highest_NQR_line_MHz": 22.4}, "O": {"Vzz_1e21_V_per_m2": -10.3, "asymmetry": 0.45, "isotope": "17O", "quadrupole_coupling_size_MHz": 6.36, "highest_NQR_line_MHz": 1.84}}}, "structure": {"cell": {"a": 7.244}, "sites": [["Y", "2a", 0, 0, 0], ["Cu", "8c", 0.25, 0.25, 0.25], ["Co", "6b", 0, 0.5, 0.5], ["O", "24g", 0, 0.1719, 0.3088]], "relaxed_in": "r²SCAN+U (U = 2.3 eV on Co)", "starting_structure": "a calculated one from the Alexandria database"}, "ground_state": {"method": "r²SCAN+U", "program": "dft", "energy_above_hull_meV_per_atom": 86, "magnetic_order": "antiferromagnetic"}, "notes_on_the_results": {"notes": ["Among the atoms of Cu, Vzz lies along 4 different directions.", "By Löwdin's projections in the DFT code, Cu's d orbitals hold 9.04 electrons, and dxy + dx²−y² − (dxz + dyz)/2 − dz² is −0.01, with z along the axis of Vzz. These counts move charge from anions to cations, so they compare only between sites with like neighbours, and to about 0.03 electron. A positive imbalance makes Vzz more positive, but uneven p orbitals, which aren't counted, often outweigh it.", "The remaining notes are on the crystal's structure and ground state.", "One compound that might be among its lowest competing phases, Cu₅Co₁₉O₃₂ (structure by analogy, space group R3m, with 56 atoms in its primitive cell), went uncalculated, so the energy above the hull may be too low.", "The electrons with a U may settle in several states, and this is the lowest that a search found in this cell.", "The crystal has moments on Cu, which has no U, and in our tests on such compounds the gap in r²SCAN+U was typically a third of HSE06's."]}, "run_times": {"this_property": ["r²SCAN+U single point with electric field gradients (40 atoms, 96 k-points, spin-polarised): 1.8 min on 16 vCPUs (Intel Xeon).", "r²SCAN+U single point (40 atoms, 96 k-points, spin-polarised): 2.2 min on 16 vCPUs (Intel Xeon).", "Together these used 64 vCPU-minutes."]}}